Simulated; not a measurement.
{"property": "capture of carriers at a defect's level", "host": "Hf₀.₅Zr₀.₅O₂ in hafnia's polar orthorhombic form, with Hf and Zr in alternate (001) planes", "formula": "HfZrO4", "space_group": "Pc", "defect": "N on a site of O next to W on a site of Hf", "symbol": "N_O–W_Hf", "level": "(+3/+2)", "lies_on": "site 2 of O's 4 kinds (2 Hf and 1 Zr at a mean 2.11 Å in the crystal)", "series": ["Capture at the levels of N_O–W_Hf in Hf₀.₅Zr₀.₅O₂ in hafnia's polar orthorhombic form, with Hf and Zr in alternate (001) planes", "Capture at the (+3/+2) level of N_O in Hf₀.₅Zr₀.₅O₂ in hafnia's polar orthorhombic form, with Hf and Zr in alternate (001) planes, alone and with a neighbouring defect", "Capture at the (+3/+2) level of W_Hf in Hf₀.₅Zr₀.₅O₂ in hafnia's polar orthorhombic form, with Hf and Zr in alternate (001) planes, alone and with a neighbouring defect"], "method": "Every value is calculated by DFT, and not measured, in our plane-wave PAW DFT code. Each is under its method's name: the screened hybrid HSE06; DD-r²SCAN, which is r²SCAN with a share of 1/ε∞ = 0.205 of unscreened exact exchange; the middle-range hybrid HISS; or plain r²SCAN, whose gap is too narrow. The cell has 144 sites, on r²SCAN's lattice, with one mean-value k-point and smooth cutoffs centred on 510 eV (HSE06 and HISS) and 540 eV (DD-r²SCAN and r²SCAN). Each charge's start came from a search of many sites, shapes and spins in r²SCAN and HSE06, on an earlier build. HSE06 relaxed those starts. To find two states that a downhill path joins, one charge's structure is then given the other charge and relaxed. Each method relaxed both states at those spins, and followed each along the line through the minima, with closed shells kept unpolarised. Lower electronic states were searched for at both minima's structures, and not at the other points. The points take a looser SCF tolerance than the default, which moved a test's energy by under 0.2 meV. Where the carrier leaves its orbital on the defect, the difference of the two curves is extended as a straight line. Levels have Kumagai and Oba's correction (Phys. Rev. B 89, 195205), and count from that method's own band edges. The ions beyond the cell are added, as a second vibration that a point charge displaces, to the relaxation energies, Huang–Rhys factors, light, barriers and cross-sections. Cross-sections follow Alkauskas, Yan and Van de Walle (Phys. Rev. B 90, 075202), on each method's anharmonic curves. All take HSE06's electron–phonon coupling with the bands within 26 meV of the edge, uncorrected for the cell's charge, and a point charge's Sommerfeld factor at HSE06's harmonic mean mass. That analysis is by our own code. There is no spin–orbit coupling, dispersion term, vibrational entropy or narrowing of the gap by vibrations.", "lab_check": {"result": "This kind missed most of the marks that were set before it was compared with measurements. Only its levels passed. The figures are HSE06's, mostly for Si, Ge and GaN, and no gate oxide or silicon nitride was checked.", "levels": "Passed in HSE06 and DD-r²SCAN, and missed in the other two. 55 of 57 were found, and missed by 0.13 eV on average (10% of the gap), and by up to 0.67. DD-r²SCAN's missed by 0.13, HISS's by 0.18 and r²SCAN's by 0.28. Differences within a host missed by 0.14 eV, which is 90% of their mean size, though those over 0.2 eV had the right sign in 93% of pairs. The only three in oxides (Ga₂O₃ and ZnO) were all about 0.4 eV too shallow (34 to 71% of their depth). HSE06's gaps of GaN and AlN are 8% too narrow, and the other hybrids' 5 to 16% too wide. Oxides' gaps may be further off.", "relaxation_energies": "Missed. 20 were too large by 0.17 eV on average (53% of the measured mean), as an offset and not a factor, and the other hybrids' were larger still. In GaN about 0.07 eV of that comes from how the measured ones are defined. Changes within a host were good to 28%, and those over 0.1 eV had the right sign in 96% of pairs. Ten phonon energies were 37% too low, largely as they leave out the ions beyond the cell.", "light": "Missed. All 16 energies were too low, by 0.45 eV on average (17%; DD-r²SCAN's missed by 12% and HISS's by 11%) and by up to 1.3 in ZnO, though changes over 0.2 eV within a host all had the right sign. Ten widths in GaN were within 11% on average, but their order was unreliable.", "cross_sections": "Missed badly. 30 of 44 got a value. The 16 that release under three times their relaxation energy were off by a median factor of 10, and by up to 10⁵. The other 14 were off by a median factor of about 6,000, and by up to 10¹⁰ or more, nearly all too low, as were all 7 at attractive centres.", "barriers": "Missed. The cross-sections' own had a value for only 11, which missed by 0.02 eV on average, or as much as their size. Of the 16 classical barriers on the curves, 8 were under 0.1 eV, and the rest were 0.12 to 2.3 eV. So a high barrier or a small cross-section here doesn't show that the real capture is slow."}, "known_error": "A random sample, of 69 levels of 25 defects, was repeated in HSE06 in a cell about twice as large, at one k-point. In gaps over 2 eV the levels moved by 0.3% of the gap on average, the relaxation energies by 1.5% of their mean and the barriers by 5% of theirs. In narrower gaps those were 1.3%, 7% and 27%, the last mostly in a few cases. Cross-sections typically moved under twofold, but at worst by over 10⁵ (in Ge). By the later, fuller set of those repeats, about one in nine distances between the minima, and one in seven Huang–Rhys factors, moved by 10% or more. Searching 26 crossings in all coordinates changed their barriers by about 20% of their mean, and lowered 5 by over 0.1 eV. In a small cell, VASP's HSE06 repeated 172 sums of the two relaxation energies to 0.3% of their mean in the wider gaps, and to 0.5% in the narrower. In one more it ended in another electronic state, and was 55% higher. A barrier that rests on an extended curve is rough. Searching 61 defects again, with three times the random moves, found a lower state at 7 of their 183 stable charges (4%).", "definitions": "Q is the mass-weighted distance along the straight line from the higher charge's minimum (x = 0) to the lower's (x = 1). A charge's relaxation energy is its energy at the other's structure above its own minimum. Its phonon energy is from the cell's curvature along Q about that minimum, and its Huang–Rhys factor counts the phonons in its relaxation. A barrier on the curves is the least classical energy at which the two states meet, with the carrier at its band's edge. Tunnelling or a crossing off the line can make a real activation energy far lower, and a repulsive centre's field adds to it. Marcus's is (released − λ)²/4λ, for the mean relaxation energy λ, where the two are within twofold. A capture is inverted if it releases more than the final charge's relaxation energy. Light's energies are vertical ones, between the level and that band's edge. They're given where they lie in the gap and both charges keep the carrier on the defect, and don't show that it glows. A width is at half height, for a Gaussian. It takes one vibration along the line for all those in the cell, and so is narrower than they would give wherever soft and stiff ones both take part. A cross-section is for direct capture by many phonons alone, into one final structure, and is the coefficient over √(3kT/m), with the density-of-states mass. It leaves out capture through excited or hydrogen-like states, other vibrations, Auger capture and light, so a real one can be far larger. The carrier is taken to be in its band, though many oxides trap holes by themselves. A host's atom between the sites, with an empty site beside it, has sometimes just swung aside by about 1 Å, with its bonds whole. A small v is a vacancy.", "notes_with_values_in_HSE06_unless_they_name_another_method": ["In this host HSE06 traps a hole with no defect, about 0.35 eV from its band's edge. So a defect binds one only by as much as its level is deeper than that.", "Some of these results are doubtful; see the notes after them."], "band_gap_eV": {"HSE06": 5.62, "DD-r²SCAN": 6.33, "HISS": 6.49, "r²SCAN": 4.47}, "level_above_valence_band_eV": {"HSE06": 1.8, "DD-r²SCAN": 1.93, "HISS": 2.26, "r²SCAN": 0.75}, "distance_between_the_minima_u½Å": {"HSE06": 5.96, "DD-r²SCAN": 5.9, "HISS": 5.87, "r²SCAN": 5.98}, "longest_move_of_an_atom_Å": {"HSE06": 0.89, "DD-r²SCAN": 0.88, "HISS": 0.9, "r²SCAN": 0.88}, "part_of_each_relaxation_energy_from_ions_beyond_the_cell_eV": 0.29, "states": [{"charge": 3, "net_spin_μB": 0, "structure_in_HSE06": "One N lies between the sites, with 1 O at 1.44 Å, 1 W at 1.85 Å and 1 Zr at 2.32 Å. One W lies 0.30 Å from a 7-fold site of Hf, with 1 N at 1.85 Å and 6 O at 1.89 to 2.19 Å. A 3-fold site of O is empty, 1.02 Å from the N and 2.30 Å from the W. Those two atoms are 1.85 Å apart.", "relaxation_energy_eV": {"HSE06": 2.61, "DD-r²SCAN": 2.59, "HISS": 2.97, "r²SCAN": 1.8}, "phonon_energy_meV": {"HSE06": 63, "DD-r²SCAN": 62, "HISS": 68, "r²SCAN": 56}, "Huang_Rhys_factor": {"HSE06": 40.0, "DD-r²SCAN": 41.0, "HISS": 43.0, "r²SCAN": 30.0}}, {"charge": 2, "net_spin_μB": 1, "structure_in_HSE06": "One N lies on a 3-fold site of O, with 1 W at 1.89 Å, 1 Hf at 2.36 Å, 1 Zr at 2.37 Å and 9 O at 2.49 to 2.99 Å. One W lies on a 7-fold site of Hf, with 1 N at 1.89 Å and 6 O at 1.94 to 2.15 Å. Those two atoms are 1.89 Å apart. Only an atom's twelve nearest neighbours are counted, and others may be as near as the last.", "relaxation_energy_eV": {"HSE06": 2.32, "DD-r²SCAN": 2.5, "HISS": 2.37, "r²SCAN": 2.57}, "phonon_energy_meV": {"HSE06": 35, "DD-r²SCAN": 36, "HISS": 38, "r²SCAN": 34}, "Huang_Rhys_factor": {"HSE06": 62.0, "DD-r²SCAN": 65.0, "HISS": 59.0, "r²SCAN": 71.0}}], "electron_capture": {"reaction": "N_O–W_Hf(+3) + e⁻ → N_O–W_Hf(+2)", "centre": "attractive", "energy_released_eV": {"HSE06": 3.82, "DD-r²SCAN": 4.4, "HISS": 4.24, "r²SCAN": 3.72}, "barrier_on_the_curves_eV": {"DD-r²SCAN": "over 2.5", "HISS": "over 2.5"}, "Marcus's_barrier_eV": {"HSE06": 0.19, "DD-r²SCAN": 0.34, "HISS": 0.23, "r²SCAN": 0.27}, "emitted_light_eV": {"HSE06": 1.5, "DD-r²SCAN": 1.91, "HISS": 1.87, "r²SCAN": 1.15}, "its_width_at_0_K_eV": {"HSE06": 0.4, "DD-r²SCAN": 0.4, "HISS": 0.4, "r²SCAN": 0.41}, "doubts_on_the_cross_section": "In HSE06 and r²SCAN the curves cross close to the minimum at which the coupling was taken, where a coupling that is linear in the move vanishes, so the cross-section may be off tenfold or more, mostly by being too small. An attractive centre often captures much faster through its hydrogen-like states.", "direct_multiphonon_cross_section_at_300_K_cm²": {"HSE06": 1.2e-22, "DD-r²SCAN": "under 1e-24", "HISS": "under 1e-24", "r²SCAN": 8.3e-20}, "in_HSE06": {"coupling_eV_per_u½Å": 0.029, "coupling_taken_at": "N_O–W_Hf(+3)", "Sommerfeld_factor_at_300_K": 28.0, "coefficient_at_300_K_cm³_per_s": 1e-15, "cross_section_cm²": {"150 K": 1.1e-22, "450 K": 3e-22}, "its_activation_energy_near_300_K_eV": 0.04}}, "hole_capture": {"reaction": "N_O–W_Hf(+2) + h⁺ → N_O–W_Hf(+3)", "centre": "repulsive", "energy_released_eV": {"HSE06": 1.8, "DD-r²SCAN": 1.93, "HISS": 2.26, "r²SCAN": 0.75}, "Marcus's_barrier_eV": {"HSE06": 0.04, "DD-r²SCAN": 0.04, "HISS": 0.02, "r²SCAN": 0.24}, "absorbed_light_that_frees_the_carrier_eV": {"HSE06": 4.12, "DD-r²SCAN": 4.43, "HISS": 4.63, "r²SCAN": 3.32}, "direct_multiphonon_cross_section_at_300_K_cm²": {"HSE06": 1.4e-23, "DD-r²SCAN": 4.1e-22, "HISS": 1.8e-22, "r²SCAN": "under 1e-24"}, "its_range_among_the_hybrids_in_decades": 1.5, "in_HSE06": {"coupling_eV_per_u½Å": 0.0069, "coupling_taken_at": "N_O–W_Hf(+3)", "Sommerfeld_factor_at_300_K": 0.00048, "coefficient_at_300_K_cm³_per_s": 1.1e-16, "cross_section_cm²": {"150 K": "under 1e-24", "450 K": 1.5e-21}, "its_activation_energy_near_300_K_eV": 0.34}}, "agreement_between_methods": {"the_level_lies": {"in the gap's lower half": "HSE06, DD-r²SCAN, HISS and r²SCAN"}, "the_lower_barrier_on_the_curves_is": {"the hole's": "HSE06, DD-r²SCAN, HISS and r²SCAN"}, "the_electron's_capture_is": {"inverted": "HSE06, DD-r²SCAN, HISS and r²SCAN"}, "the_hole's_capture_is": {"not inverted": "HSE06, DD-r²SCAN, HISS and r²SCAN"}, "range_of_λ_among_the_hybrids_as_percent_of_its_mean": 8}, "atoms_in_HSE06": {"orbital_that_takes_the_carrier": "By Löwdin's projections at x = 0.5 and one k-point, which can make like atoms differ, it has 44% on N1 (mostly p), 29% on O1 (mostly p) and 7% on W1 (mostly d), and 1% on the half of the atoms that is furthest from the defect.", "bonds_and_near_distances_that_change_most_Å_from_+3_to_+2": ["O1–N1 1.435 → 2.551", "Hf1–N1 3.316 → 2.357", "Zr2–O1 2.416 → 2.233", "O1–W1 2.193 → 2.032", "O4–W1 1.997 → 2.147", "Hf2–O1 2.214 → 2.114"], "columns": "atom | place at x = 0, in Å from the defect's middle | move to x = 1, in Å | moments at x = 0 and 1, in μB | Bader charges likewise", "nearest_atoms": ["N1 | 0.32 0.38 -0.39 | -0.85 0.18 0.21 | 0.00 0.69 | -0.69 -1.09", "W1 | 0.28 -1.16 0.63 | 0.03 0.16 -0.15 | 0.00 0.01 | 3.02 3.14", "O1 | 1.74 0.23 -0.23 | 0.22 -0.21 0.10 | 0.00 0.06 | -0.90 -1.29", "O2 | -1.00 -1.96 1.76 | 0.07 0.07 -0.08 | 0.00 0.00 | -1.28 -1.29", "O3 | 1.28 -2.20 -0.70 | -0.05 0.00 -0.02 | 0.00 0.00 | -1.29 -1.28", "O4 | 1.57 -2.24 1.70 | 0.00 0.01 0.01 | 0.00 0.00 | -1.30 -1.34", "O5 | 0.77 -0.04 2.21 | -0.02 0.09 -0.09 | 0.00 0.04 | -1.29 -1.28", "O6 | -1.24 -1.79 -0.63 | 0.03 0.02 -0.07 | 0.00 0.08 | -1.32 -1.29", "O7 | -1.28 2.91 -0.78 | -0.01 0.15 -0.01 | 0.00 0.00 | -1.40 -1.39", "Zr1 | 0.05 1.82 -2.18 | -0.07 -0.01 0.05 | 0.00 0.01 | 2.73 2.72", "Hf1 | -2.48 1.87 0.56 | 0.09 -0.05 -0.04 | 0.00 0.01 | 2.76 2.77", "O8 | 0.92 0.13 -2.90 | -0.07 -0.02 0.10 | 0.00 0.00 | -1.34 -1.36", "O9 | -3.14 0.15 -0.26 | -0.06 -0.02 0.01 | 0.00 0.03 | -1.38 -1.36", "O10 | 1.37 2.80 -0.82 | -0.04 -0.07 0.04 | 0.00 0.01 | -1.38 -1.38", "Zr2 | 2.64 -0.91 -2.16 | -0.03 0.03 0.10 | 0.00 0.00 | 2.74 2.74", "Hf2 | 2.98 1.92 0.50 | -0.05 -0.12 -0.01 | 0.00 0.00 | 2.78 2.79"]}, "curves_in_HSE06": {"columns": "x | Q in u½Å | the cell's energy in eV above its own minimum, of N_O–W_Hf(+3) | of N_O–W_Hf(+2). Brackets mark a point that the curve leaves out, as one charge's electrons are changing their state there or before it, and a dash one that wasn't obtained.", "points": ["-0.31 | -1.84 | 2.669 | 5.295", "-0.25 | -1.46 | 1.455 | 3.968", "-0.18 | -1.05 | 0.636 | 3.023", "-0.12 | -0.70 | 0.248 | 2.526", "0.00 | 0.00 | 0.000 | 2.032", "0.12 | 0.75 | 0.180 | 1.840", "0.25 | 1.49 | 0.578 | 1.583", "0.38 | 2.24 | 1.049 | 1.134", "0.50 | 2.98 | 1.499 | 0.736", "0.62 | 3.73 | 1.862 | 0.450", "0.75 | 4.47 | 2.101 | 0.235", "0.88 | 5.22 | 2.230 | 0.071", "1.00 | 5.96 | 2.323 | 0.000", "1.18 | 7.07 | 2.612 | 0.213", "1.30 | 7.77 | 3.021 | 0.631", "1.43 | 8.55 | 3.791 | 1.436", "1.56 | 9.29 | 4.956 | 2.646"]}, "host_crystal": {"primitive_cell_Å": ["0.0000 5.0511 0.0000", "-0.0077 0.0000 5.0781", "5.2654 0.0000 -0.0080"], "supercell_matrix": [[-2, 1, -1], [1, -2, -1], [-1, -2, 1]], "nearest_image_Å": 12.5, "means_over_directions_in_r²SCAN": {"optical_permittivity": 4.88, "static_permittivity": 23.6, "mean_longitudinal_optical_phonon_meV": 83}, "masses_of_one_band_and_valley_in_HSE06": {"electron": {"density_of_states": 1.8, "harmonic_mean": 1.8}, "hole": {"density_of_states": 2.5, "harmonic_mean": 1.7}}}, "notes_on_the_results": {"notes_with_values_in_HSE06_unless_they_name_another_method": ["In N_O–W_Hf(+3), N has left its site.", "At the other charge's structure N_O–W_Hf(+3) has a lower electronic state than the one whose values are given: by 0.37 eV in HSE06 (net spin 2 μB), 0.52 eV in DD-r²SCAN (net spin 2 μB), 0.36 eV in HISS (net spin 0 μB) and 0.32 eV in r²SCAN (net spin 2 μB).", "N_O–W_Hf(+2) is never the lowest charge (a negative U), by at least 0.42 eV: +3 and +1 are equal at 1.38 eV from the valence band's edge.", "In HSE06, DD-r²SCAN, HISS and r²SCAN the carrier moves to other atoms on the way to the conduction band, and the curves follow it. Its first orbital might give a lower barrier.", "In HSE06, DD-r²SCAN, HISS and r²SCAN an atom moves by over 0.6 Å, so one straight vibration describes the change only roughly.", "In DD-r²SCAN and HISS the bound on the electron's barrier holds only on this straight line. Two parabolas with the mean relaxation energy would cross at under half that height, so a bent path may be far lower.", "In r²SCAN the relaxation energy of N_O–W_Hf(+3) is from a calculated point that the curves leave out, where the carrier has partly spread. The extended curve passes above it, at 2.00 eV, since the spreading lowers that point and the extension can overshoot."]}, "run_times": ["HSE06 relaxation and search for lower electronic states in our DFT code, 3 runs (144 atoms): 35 to 55 s each on one H100.", "HSE06 in our DFT code: both charges' relaxations, the points of both curves, and the searches for lower electronic states (144 atoms): 429 s on one H100.", "HSE06 relaxation of the perfect supercell, and band edges in the primitive cell, in our DFT code (144 atoms): 24 s on one H200.", "HSE06 electron–phonon couplings with the band edges in our DFT code (144 atoms): 76 s on one H100.", "DD-r²SCAN in our DFT code: both charges' relaxations, the points of both curves, and the searches for lower electronic states (144 atoms): 364 s on one H100.", "DD-r²SCAN relaxation of the perfect supercell, and band edges in the primitive cell, in our DFT code (144 atoms): 24 s on one H200.", "HISS in our DFT code: both charges' relaxations, the points of both curves, and the searches for lower electronic states (144 atoms): 454 s on one H100.", "HISS relaxation of the perfect supercell, and band edges in the primitive cell, in our DFT code (144 atoms): 34 s on one H200.", "r²SCAN in our DFT code: both charges' relaxations, the points of both curves, and the searches for lower electronic states (144 atoms): 1,465 s on 32 vCPUs (Intel Xeon 6975P-C).", "r²SCAN relaxation of the perfect supercell, and band edges in the primitive cell, in our DFT code (144 atoms): 17 s on 32 vCPUs (AMD EPYC)."]}